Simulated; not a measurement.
{"formula": "CaY3", "space_group": "P4/mmm", "property": "altermagnetism and spin splitting", "method": {"name": "r²SCAN", "program": "dft", "known_error": "Its classing of a given order agreed with a second analysis for all 137 antiferromagnets in our tests, so it is as sure as the calculated order and structure."}, "caution": "The crystal's structure or ground state is in some doubt; see the notes after the results.", "structure": {"cell": {"a": 3.69, "c": 10.43}, "sites": [["Ca", "1a", 0, 0, 0], ["Y", "1b", 0, 0, 0.5], ["Y", "2h", 0.5, 0.5, 0.268]], "relaxed_in": "r²SCAN", "starting_structure": "a calculated one from the Alexandria database"}, "values": {"is_altermagnet": false, "largest_spin_moment_within_a_sphere_μB": 0.13}, "ground_state": {"method": "r²SCAN", "program": "dft", "energy_above_hull_meV_per_atom": 112, "magnetic_order": "antiferromagnetic"}, "notes_on_the_results": {"notes": ["In the calculated order, spins are opposed in half of the Y1–Y1 pairs at 3.69 Å and in all at 5.22 Å. An element's sites are numbered as they come in the structure. The real crystal's pattern can be another.", "It isn't an altermagnet, since a translation takes one spin's atoms to the other's, which makes the two spins' bands the same at every k-point. None of the orders that were searched is one.", "The remaining notes are on the crystal's structure and ground state.", "Another structure of this formula, one from Alexandria in space group P-6m2, lies 72 meV per atom below the crystal.", "DFT often gives a metal weak moments that the real one lacks, so this one's may not be real.", "In its magnetic order, a distortion shifts atoms by up to 0.01 Å, which is averaged out in the structure that is given."]}}